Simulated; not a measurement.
{"formula": "C10H18Cl3EuN2O5", "space_group": "P-1", "property": "Mössbauer parameters", "of": {"nucleus": "151Eu"}, "method": {"name": "r²SCAN+rVV10", "program": "dft", "known_error": "In our tests its isomer shifts missed 26 measured ones by 1.3 mm/s on average, of a range of 14."}, "notes": ["The parameters are for atoms at rest. Velocities are for the γ ray of 21.54 keV. The coupling is eQVzz, for the ground level's tabulated quadrupole moment Q of +903 mb (Stone, IAEA, INDC(NDS)-0833, 2021).", "The isomer shift is against EuF₃, from the density at the nucleus by a straight line that is fitted to the measured shifts of 26 sites. It spreads the shifts of Eu(II) about half as widely again as they are measured. For Eu(III) it has held only in oxides and a fluoride. Beside Cl and Br, r²SCAN left that ion partly divalent, and its shift 4 mm/s too low. We haven't compared this nucleus's calculated couplings with measured ones.", "Spin–orbit coupling is left out, which can move the gradients at and beside Eu. In our tests it moved some heavy elements' by next to nothing, and Bi's in Bi₂Se₃ by over half.", "The gradients are those of the magnetic state, whose order, uneven filling of the orbitals or slight distortion can give a site a gradient or an asymmetry that the structure's symmetry forbids.", "The line was fitted to shifts from −13.6 to +0.8 mm/s, so one outside that range may be further off.", "The remaining notes are on the crystal's structure and ground state.", "r²SCAN puts Eu's filled 4f levels too high, which narrows the gap of a compound of divalent Eu or closes it, and its volume can be 5% too small. It also binds trivalent Eu too weakly, by about 0.6 eV for each Eu atom beyond its usual error, in our test against measurement.", "Beside the open 4f shell of trivalent Ce, Eu or Yb, the gap in r²SCAN+rVV10 usually opens at the 4f levels, and was 4 to 8 times too narrow in our tests on five oxides.", "r²SCAN+rVV10 can choose the wrong magnetic order, or give one to a crystal that really has none."], "caution": "The crystal's structure or ground state is in some doubt; see the notes after the results.", "structure": {"cell": {"a": 6.882, "b": 10.983, "c": 11.303, "alpha": 89.01, "beta": 86.8, "gamma": 74.96}, "sites": [["N", "2i", 0.1104, 0.0874, 0.1962], ["N", "2i", 0.159, 0.3199, 0.1518], ["H", "2i", 0.029, 0.4579, 0.6139], ["H", "2i", 0.0272, 0.9589, 0.3104], ["H", "2i", 0.1355, 0.7794, 0.1749], ["H", "2i", 0.1409, 0.4999, 0.2084], ["H", "2i", 0.1969, 0.9214, 0.5205], ["H", "2i", 0.25, 0.455, 0.6378], ["H", "2i", 0.2601, 0.1002, 0.5215], ["H", "2i", 0.267, 0.571, 0.0153], ["H", "2i", 0.3011, 0.9021, 0.6388], ["H", "2i", 0.288, 0.8145, 0.9716], ["H", "2i", 0.3133, 0.2029, 0.8789], ["H", "2i", 0.3221, 0.0264, 0.9201], ["H", "2i", 0.3365, 0.0383, 0.3978], ["H", "2i", 0.3556, 0.3255, 0.4662], ["H", "2i", 0.3504, 0.4199, 0.8473], ["H", "2i", 0.4069, 0.3287, 0.3298], ["H", "2i", 0.4049, 0.6758, 0.3986], ["H", "2i", 0.4444, 0.2449, 0.641], ["Eu", "2i", 0.0047, 0.7338, 0.6538], ["C", "2i", 0.0931, 0.9716, 0.2234], ["C", "2i", 0.1548, 0.8704, 0.1464], ["C", "2i", 0.1814, 0.4362, 0.1337], ["C", "2i", 0.1919, 0.1073, 0.0884], ["C", "2i", 0.2093, 0.236, 0.0623], ["C", "2i", 0.2392, 0.8901, 0.0358], ["C", "2i", 0.2514, 0.4758, 0.0263], ["C", "2i", 0.258, 0.0097, 0.0065], ["C", "2i", 0.277, 0.27, 0.951], ["C", "2i", 0.2983, 0.3912, 0.933], ["O", "2i", 0.113, 0.511, 0.6402], ["O", "2i", 0.2126, 0.0806, 0.4456], ["O", "2i", 0.23, 0.8617, 0.5855], ["O", "2i", 0.2961, 0.3292, 0.3885], ["O", "2i", 0.4517, 0.3264, 0.6069], ["Cl", "2i", 0.0827, 0.6999, 0.4081], ["Cl", "2i", 0.3368, 0.6733, 0.7869], ["Cl", "2i", 0.4118, 0.0621, 0.6922]], "relaxed_in": "r²SCAN+rVV10", "starting_structure": "a measured one from the Crystallography Open Database"}, "values": {"sites": {"Eu": {"isomer_shift_mm_per_s": 1.1, "quadrupole_coupling_mm_per_s": null}}}, "ground_state": {"method": "r²SCAN+rVV10", "program": "dft", "energy_above_hull_meV_per_atom": 137, "magnetic_order": "ferromagnetic", "kind_of_order_is_decided_in_this_method": false}, "notes_on_the_results": {"notes": ["At Eu the calculation gives a quadrupole coupling eQVzz of −10.53 mm/s, from Vzz = −8.38 at 34° to its shortest bond (to O) and η = 0.63, with Vzz in 10²¹ V/m².", "No quadrupole coupling is given as a value, since the f shell isn't half full, and this calculation can't be relied on for which of its orbitals are filled.", "No hyperfine field is given, since in our tests at Eu and Gd its contact part was 3 to 8 times the whole measured field.", "The remaining notes are on the crystal's structure and ground state.", "Its Eu has a moment of about 6 μB, which marks it as trivalent, or nearly so. The real trivalent ion has no moment in its ground state, since its orbital moment, which is left out here, cancels its spin. r²SCAN+rVV10 also puts its one empty majority-spin 4f level at or just above the Fermi level, which closes any real gap or makes it far too narrow.", "The magnetic order is undecided, since the lowest states are too close to rank with confidence."]}, "run_times": {"this_property": ["r²SCAN+rVV10 single point with electric field gradients (78 atoms, 60 k-points, spin-polarised): 2.7 min on 16 vCPUs (AMD EPYC)."]}}